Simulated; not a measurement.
{"formula": "CrCl2F", "space_group": "Immm", "property": "one free layer's structure and bands, and the energy to peel it off the crystal", "method": {"name": "r²SCAN+U+rVV10 (U = 1 eV on Cr), with HSE06 for the gap that is marked so", "program": "dft", "known_error": "Layers with moments or a Hubbard U are all but untested against measurement, and in our tests of r²SCAN+rVV10 on others its exfoliation energies lay within the wide scatter of measurements for three crystals and 35% under the one measurement for a fourth, the gaps of 11 monolayers were on average a fifth narrower than tunnelling spectra give on a substrate (which itself narrows them), and the ionisation energies of three dichalcogenides were within 0.15 eV of the usual values on a substrate, so that with the narrow gaps their affinities came out 0.4 to 0.6 eV too large, while wide-gap BN's ionisation energy was 1.5 eV too small. Those tests were all without HSE06."}, "notes": ["The gap is called direct or indirect in the zone of the layer's magnetic cell.", "X lies along the layer's a, and Y along its b.", "Here k is in the reciprocal vectors of the layer's cell.", "The layer's gap and levels depend on the Hubbard U, and on the program: in our tests on three such layers, two programs' gaps differed by 0.03 to 0.5 eV.", "The layer's values leave out spin–orbit coupling.", "The free layer keeps the order of spins that it has within the crystal, and no other was tried.", "The shortest contact between the crystal's layers is Cl–Cl.", "The layer was relaxed with about 14 Å of vacuum between its images, keeping its symmetry, and wasn't tested for distortions or unstable vibrations. Its cell is converged to about 0.3% by its stress, with any steps made between relaxations in fixed cells.", "The space group and the ground state are the bulk crystal's, as are the sizes of the errors in the later notes, though their warnings about the method hold for the layer too.", "The remaining notes are on the crystal's structure and ground state.", "In our tests on five chlorides and bromides, the gap in r²SCAN with a U was up to 1.5 eV too narrow. We have tested no fluoride, whose gap may be several eV too narrow.", "r²SCAN+U+rVV10 can choose the wrong magnetic order, or give one to a crystal that really has none."], "caution": "Some of these results are doubtful; see the notes after them.", "values": {"exfoliation_energy_meV_per_Å2": 13.9, "exfoliation_energy_meV_per_atom": 45, "layer_band_gap_eV": 2.58, "layer_gap_is_direct": false, "layer_least_direct_gap_eV": 2.77, "layer_valence_top_at": "X", "layer_conduction_bottom_at": "a point near k = (0.22, 0.34)", "layer_band_gap_hse06_eV": 3.87, "layer_ionisation_energy_eV": 7.62, "layer_electron_affinity_eV": 5.05, "layer_magnetic_order": "antiferromagnetic", "layer_thickness_between_outermost_nuclei_Å": 3.25, "layer_strain_when_freed_percent": {"least": -0.3, "greatest": 0.0}, "layer_spacing_in_the_crystal_Å": 5.8, "shortest_contact_between_layers_Å": 3.62}, "structure": {"free_layer": {"layer_group_in_its_standard_setting": "pmmm", "cell": {"a": 3.387, "b": 7.634, "gamma": 90.0}, "columns": ["element", "x", "y", "height_Å", "moment_within_its_sphere_μB"], "atoms": [["Cr", 0.0, 0.0, 0.0, -2.41], ["Cr", 0.0, 0.5, 0.0, 2.41], ["Cl", 0.5, 0.0, -1.627, 0.03], ["Cl", 0.5, 0.5, -1.627, -0.03], ["Cl", 0.5, 0.0, 1.627, 0.03], ["Cl", 0.5, 0.5, 1.627, -0.03], ["F", 0.0, 0.25, 0.0, 0.0], ["F", 0.0, 0.75, 0.0, 0.0]], "relaxed_in": "r²SCAN+U+rVV10 (U = 1 eV on Cr)"}, "bulk_crystal": {"cell": {"a": 3.397, "b": 3.817, "c": 11.604}, "sites": [["Cr", "2a", 0, 0, 0], ["Cl", "4j", 0.5, 0, 0.1397], ["F", "2d", 0.5, 0, 0.5]], "relaxed_in": "r²SCAN+U+rVV10 (U = 1 eV on Cr)", "starting_structure": "a calculated one from the Alexandria database"}}, "ground_state": {"method": "r²SCAN+U+rVV10", "program": "dft", "energy_above_hull_meV_per_atom": 20, "magnetic_order": "antiferromagnetic"}, "notes_on_the_results": {"notes": ["Where the edges lie is less sure than the gap, since other valleys may come close.", "In HSE06, by the DFT code, at the same positions and without spin–orbit coupling, the layer's gap is 3.87 eV. The crystal's gap in HSE06 is 3.73 eV.", "The cell given is the layer's magnetic one, with 2 times the area of its chemical cell."]}, "run_times": {"this_property": ["r²SCAN+U+rVV10 single point, 4 runs (8 atoms, spin-polarised): from 8 s (105 k-points) to 13 s (21 k-points, cell with vacuum) on 4 vCPUs, summing to 38 s.", "r²SCAN+U+rVV10 single point (8 atoms, 105 k-points, spin-polarised): 4 s on 16 vCPUs (AMD EPYC).", "r²SCAN+U+rVV10 relaxation in a fixed cell, 4 runs (8 atoms, 21 k-points, spin-polarised, cell with vacuum): from 5 s (4 steps) to 10 s (3 steps) on 16 vCPUs (AMD EPYC), summing to 28 s.", "r²SCAN+U+rVV10 single point with band energies, 2 runs (8 atoms, 21 k-points, spin-polarised, cell with vacuum): 7 s (bands at 34 k-points) and 8 s (bands at 46 k-points) on 16 vCPUs (AMD EPYC).", "HSE06 single point with band energies, 2 runs (8 atoms, spin-polarised): 7 s (60 k-points, bands at 4 k-points) and 32 s (24 k-points, bands at 5 k-points, cell with vacuum) on 16 vCPUs.", "Together these used 25 vCPU-minutes."]}}